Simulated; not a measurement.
{"material": "amorphous Hf₅₃Mg₄₇ oxide", "family": "amorphous high-κ oxides", "design": {"base": "Hf", "second": "Mg", "second_percent": 47, "third": null, "third_percent": 0, "fourth": null, "fourth_percent": 0, "nitrogen": 0}, "nominal_atomic_percent": {"Hf": 20.95, "Mg": 18.58, "O": 60.47}, "method": "One cell of this glass, which learned potentials quenched from the melt and DFT then relaxed. One cell's values scatter about the glass's. Springs kept the hot anions from pairing. So fast a quench leaves more disorder than a real glass has, and the composition may really crystallise or unmix. VASP then calculated the cells in r²SCAN+rVV10 at one k-point, without spin. A cell counts as relaxed if no force is over 0.15 eV/Å. A learned potential proposes how the ions follow a strain or a field, and directions in which it slides are pinned. That can leave one cell's modulus a fifth too high. The moduli are Voigt's averages, an upper bound. Neighbours are counted within 1.32 times the cation's usual distance to its three nearest anions, and their means are over the cations. The mean bond length averages each kind of bond's median. The formation energy is from the elements' crystals and molecules, whose runs had their own cutoff and k-meshes, with no correction. The electrons' responses are plain r²SCAN's. The spectrum is of independent electrons on a finer mesh, with the empty bands raised by HSE06's shift. Tauc's line is fitted where α is 30,000 to 200,000 per cm, and no gap is given where it ends well below the cells' lowest transitions. The index is at 633 nm, from ε∞ in a finite field, with that spectrum's dispersion.", "check_against_measurements": {"summary": "Against measurements on dense films and bulk glasses of oxides and oxynitrides, this method's mean error, and its root-mean-square error in a change, were: density 1% low and 5% (45 cases); Young's modulus 18% low and 21% (29 cases); index 1% high and 3% (34 cases); dielectric constant κ 3% low and 37% (76 cases); Tauc gap 13% low and 23% (31 cases, and 1 with no value). Over amorphous materials of all sorts, they were 1% high and 2% for 50 bond lengths, and 1% high and 13% for 53 coordination numbers. No formation energy or thermal conductivity was compared.", "properties": {"density": {"bar": "met", "least_change_taken_as_resolved": "12%"}, "Young's modulus": {"bar": "missed, with an error in a change of 21% (23% among films), against a bar of 11% and 64% for predicting no change", "least_change_taken_as_resolved": "26%"}, "refractive index": {"bar": "missed, with an error in a change of 4.1% among films, against a bar of 3.5% and 19% for predicting no change", "least_change_taken_as_resolved": "7%"}, "dielectric constant κ": {"bar": "missed, with an error in a change of 37% (45% among films), against a bar of 15% and 90% for predicting no change", "least_change_taken_as_resolved": "57%"}, "Tauc gap": {"bar": "missed, with an error in a change of 23%, against a bar of 9% and 39% for predicting no change", "least_change_taken_as_resolved": "26%"}, "mean bond length": {"bar": "missed, with an error in a change of 2.7% among films, against a bar of 2% and 22% for predicting no change", "least_change_taken_as_resolved": "4%"}, "mean coordination number": {"bar": "missed, with an error in a change of 13% (15% among films), against a bar of 10% and 69% for predicting no change", "least_change_taken_as_resolved": "17%"}}}, "atoms_in_the_cell": {"Hf": 21, "Mg": 19, "O": 61}, "density_g_per_cm3": 7.131, "youngs_modulus_gpa": 153.176, "mean_coordination": 5.675, "mean_bond_length_angstrom": 2.068, "formation_energy_ev_per_atom": -3.401, "static_dielectric_constant": 15.379, "refractive_index": 1.937, "tauc_gap_ev": 5.386, "bulk_modulus_gpa": 124.989, "shear_modulus_gpa": 59.107, "electronic_dielectric_constant": 3.653, "hse06_gap_between_levels_at_gamma_ev": 4.641, "failures": [], "structure_from_the_learned_potential": {"cubic_cell_side_angstrom": 10.659, "positions_angstrom": {"Hf": [[4.21, 1.168, 4.384], [2.881, 3.149, 9.56], [10.482, 0.513, 4.742], [6.363, 4.751, 4.763], [9.36, 6.3, 6.477], [2.159, 8.911, 4.402], [0.94, 3.691, 3.935], [8.601, 6.855, 0.582], [3.788, 8.424, 1.393], [3.947, 3.717, 2.379], [5.597, 5.312, 10.034], [0.522, 8.523, 1.545], [1.614, 8.43, 7.53], [7.408, 1.346, 4.43], [4.495, 0.183, 7.334], [9.091, 3.554, 9.324], [6.629, 9.88, 9.855], [1.732, 0.833, 2.016], [6.441, 7.383, 6.82], [3.715, 3.874, 6.399], [10.148, 0.578, 9.696]], "Mg": [[2.665, 6.102, 10.453], [9.015, 0.911, 1.837], [5.218, 9.101, 4.007], [9.422, 8.47, 8.832], [0.494, 4.672, 0.996], [10.143, 6.429, 3.658], [5.374, 0.239, 1.681], [9.382, 3.213, 6.338], [6.109, 6.671, 2.467], [8.258, 8.591, 3.918], [3.427, 6.26, 4.546], [6.247, 2.759, 8.446], [1.527, 1.863, 7.215], [1.033, 5.423, 8.25], [2.751, 10.553, 9.856], [6.955, 2.382, 0.842], [7.655, 0.755, 7.389], [8.581, 3.974, 3.161], [4.273, 7.871, 8.862]], "O": [[9.188, 7.71, 2.292], [3.103, 1.326, 8.553], [8.741, 10.556, 3.615], [2.163, 9.705, 0.882], [9.458, 7.594, 5.035], [8.527, 10.394, 8.862], [9.431, 5.1, 10.645], [6.555, 8.103, 4.925], [2.495, 4.555, 4.949], [8.05, 2.668, 7.813], [5.716, 9.081, 7.87], [1.044, 9.999, 5.915], [10.264, 4.888, 5.143], [0.847, 10.07, 3.272], [5.033, 3.118, 4.49], [10.506, 10.6, 0.953], [3.421, 1.833, 6.175], [8.208, 7.741, 7.479], [3.237, 9.449, 8.22], [6.06, 1.013, 6.063], [7.819, 2.302, 2.605], [10.255, 4.701, 2.668], [1.014, 7.607, 3.387], [7.426, 5.602, 6.292], [0.059, 2.146, 8.626], [0.046, 7.187, 7.744], [10.264, 7.813, 10.554], [6.788, 5.951, 0.802], [5.973, 0.86, 8.666], [3.983, 4.367, 0.256], [8.861, 0.925, 5.879], [2.032, 4.293, 2.213], [5.897, 0.317, 3.582], [0.481, 2.287, 5.56], [3.943, 10.026, 5.411], [7.666, 8.197, 10.118], [3.68, 7.904, 3.472], [2.148, 3.794, 7.65], [1.488, 4.58, 10.001], [5.726, 8.571, 2.129], [4.822, 5.578, 5.901], [4.406, 7.032, 0.04], [7.122, 0.368, 0.722], [5.067, 2.256, 1.6], [2.373, 7.563, 5.857], [6.955, 3.72, 9.985], [7.835, 3.3, 4.959], [4.824, 5.357, 3.168], [2.491, 6.9, 8.627], [2.724, 2.199, 3.366], [2.171, 1.761, 0.283], [0.628, 9.828, 8.815], [4.654, 9.847, 10.651], [3.486, 10.511, 2.823], [2.036, 7.243, 1.137], [4.616, 3.762, 8.374], [9.879, 4.651, 7.787], [5.597, 6.436, 8.435], [0.121, 1.867, 3.031], [7.497, 5.582, 3.399], [9.114, 2.107, 0.095]]}}, "structure_relaxed_by_dft": {"cubic_cell_side_angstrom": 10.649, "positions_angstrom": {"Hf": [[4.224, 1.171, 4.371], [2.855, 3.144, 9.537], [10.478, 0.516, 4.733], [6.363, 4.765, 4.76], [9.353, 6.3, 6.477], [2.154, 8.901, 4.414], [0.929, 3.69, 3.932], [8.589, 6.849, 0.587], [3.776, 8.42, 1.392], [3.918, 3.713, 2.381], [5.577, 5.293, 10.029], [0.511, 8.521, 1.543], [1.615, 8.424, 7.531], [7.406, 1.354, 4.431], [4.484, 0.19, 7.324], [9.082, 3.543, 9.313], [6.621, 9.869, 9.835], [1.743, 0.836, 2.014], [6.436, 7.374, 6.824], [3.718, 3.876, 6.387], [10.152, 0.582, 9.696]], "Mg": [[2.652, 6.089, 10.458], [8.996, 0.906, 1.834], [5.212, 9.093, 4.005], [9.418, 8.464, 8.829], [0.466, 4.628, 0.985], [10.132, 6.435, 3.661], [5.381, 0.212, 1.686], [9.377, 3.208, 6.331], [6.091, 6.662, 2.445], [8.242, 8.583, 3.915], [3.425, 6.259, 4.54], [6.239, 2.76, 8.428], [1.531, 1.862, 7.192], [1.03, 5.421, 8.24], [2.754, 10.536, 9.846], [6.93, 2.374, 0.843], [7.655, 0.753, 7.381], [8.556, 3.982, 3.13], [4.274, 7.855, 8.866]], "O": [[9.179, 7.716, 2.29], [3.1, 1.321, 8.54], [8.741, 10.547, 3.619], [2.159, 9.703, 0.887], [9.451, 7.602, 5.034], [8.526, 10.389, 8.864], [9.405, 5.089, 10.628], [6.537, 8.076, 4.922], [2.512, 4.539, 4.912], [8.041, 2.662, 7.799], [5.716, 9.072, 7.869], [1.052, 9.998, 5.924], [10.275, 4.894, 5.146], [0.869, 10.079, 3.28], [5.046, 3.116, 4.508], [10.485, 10.573, 0.964], [3.429, 1.832, 6.167], [8.206, 7.741, 7.475], [3.243, 9.435, 8.212], [6.057, 1.008, 6.054], [7.804, 2.299, 2.6], [10.236, 4.712, 2.666], [1.01, 7.608, 3.383], [7.424, 5.599, 6.29], [0.075, 2.147, 8.613], [0.047, 7.187, 7.746], [10.256, 7.794, 10.544], [6.784, 5.931, 0.794], [5.967, 0.858, 8.654], [3.964, 4.341, 0.259], [8.861, 0.945, 5.877], [2.006, 4.263, 2.186], [5.913, 0.304, 3.583], [0.485, 2.292, 5.551], [3.944, 10.017, 5.394], [7.655, 8.187, 10.105], [3.675, 7.905, 3.466], [2.14, 3.794, 7.627], [1.468, 4.576, 9.989], [5.724, 8.574, 2.124], [4.817, 5.586, 5.898], [4.407, 7.003, 0.056], [7.119, 0.368, 0.718], [5.046, 2.239, 1.632], [2.373, 7.545, 5.857], [6.946, 3.708, 9.975], [7.836, 3.315, 4.948], [4.808, 5.352, 3.157], [2.496, 6.888, 8.629], [2.712, 2.189, 3.375], [2.141, 1.759, 0.269], [0.634, 9.817, 8.812], [4.645, 9.829, 10.631], [3.512, 10.511, 2.795], [2.04, 7.254, 1.139], [4.603, 3.759, 8.364], [9.86, 4.651, 7.777], [5.604, 6.421, 8.436], [0.117, 1.869, 3.027], [7.493, 5.602, 3.389], [9.132, 2.107, 0.105]]}}, "run_times": ["melt and quench on the learned potential PET-MAD-S 1.6 (with VASP's single points, to correct its pressure), 6 runs (99 to 101 atoms): 4,007 to 9,960 s each on 4 vCPUs (AMD EPYC, Intel Xeon).", "r²SCAN+rVV10 relaxation in VASP, 6 runs (99 to 101 atoms): 254 to 667 s each on 16 vCPUs (AMD EPYC, Intel Xeon).", "r²SCAN response to a field in VASP, 4 runs (99 to 101 atoms): 971 to 1,670 s each on 16 vCPUs (AMD EPYC).", "r²SCAN+rVV10 force constants in VASP, 4 runs (99 to 101 atoms): 650 to 1,097 s each on 16 vCPUs (AMD EPYC, Intel Xeon).", "r²SCAN+rVV10 elastic constants in VASP, 6 runs (99 to 101 atoms): 753 to 2,089 s each on 16 vCPUs (AMD EPYC, Intel Xeon).", "HSE06 levels in VASP, 4 runs (99 to 101 atoms): 145 to 218 s each on 16 vCPUs (AMD EPYC, Intel Xeon).", "r²SCAN optical spectrum in VASP, 4 runs (99 to 101 atoms): 439 to 863 s each on 16 vCPUs (AMD EPYC, Intel Xeon)."]}